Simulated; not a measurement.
{"formula": "C16H20N4O4", "space_group": "P-1", "property": "relaxed structure and formation energy", "method": {"name": "r²SCAN+rVV10", "program": "dft", "known_error": "On molecular and organic crystals with hydrogen in our tests, none with a Hubbard U, it put 14 formation energies 0.1 eV per atom below their measured enthalpies, and made volumes 5% too small, on average. Its competing phases and elements may have used any of our builds. Put on one zero, their energies agreed within 0.13 meV per atom in nine of ten, but about one magnetic run in fifty ended in another state."}, "notes": ["The hull is built from a list of measured and predicted phases of these elements, in the same method. Most of those were relaxed by a learned potential and then loosely by DFT, which in a few left the potential's cell as it was.", "The formation energy leaves out zero-point energy, which matters with so much hydrogen, and in our tests those of compounds rich in N–H bonds lay 0.06 to 0.19 eV per atom below their measured enthalpies.", "The cohesive energy is relative to free atoms, and not to free molecules.", "An organic compound can lie far above the hull and still keep, since its bonds change only over high barriers.", "The groups are judged by their atoms' distances, and leave out bonds to metals.", "A label such as C1 counts that element's sites, in the structure's order.", "The formation energy is relative to graphite, H₂ molecules, O₂ molecules and N₂ molecules.", "Our list of phases has no other structure of this formula, so none was compared.", "In a crystal of molecules, the gap in r²SCAN+rVV10 was typically 35 to 45% narrower than by G₀W₀ in our tests."], "structure": {"cell": {"a": 6.682, "b": 6.912, "c": 9.575, "alpha": 108.84, "beta": 102.41, "gamma": 98.79}, "sites": [["C", "2i", 0.0248, 0.1528, 0.2211], ["C", "2i", 0.0534, 0.722, 0.3847], ["C", "2i", 0.0944, 0.7854, 0.5427], ["C", "2i", 0.0738, 0.2238, 0.3933], ["C", "2i", 0.2772, 0.2946, 0.4924], ["C", "2i", 0.3136, 0.0432, 0.1274], ["C", "2i", 0.304, 0.3549, 0.6497], ["C", "2i", 0.4529, 0.0747, 0.0314], ["H", "2i", 0.0505, 1.0161, 0.8265], ["H", "2i", 0.0899, 0.766, 0.8189], ["H", "2i", 0.1805, 0.7306, 0.3312], ["H", "2i", 0.2025, 0.4314, 0.9136], ["H", "2i", 0.2561, 0.8436, 0.6158], ["H", "2i", 0.2124, 0.3038, 0.1128], ["H", "2i", 0.2609, 0.6254, 0.0713], ["H", "2i", 0.4132, 0.3027, 0.4481], ["H", "2i", 0.4603, 0.41, 0.731], ["H", "2i", 0.4695, 0.2198, 0.0086], ["O", "2i", 0.2519, 0.4747, 0.0269], ["O", "2i", 0.2972, 0.8927, 0.1713], ["N", "2i", 0.1425, 0.3482, 0.7111], ["N", "2i", 0.2, 0.1878, 0.1596]], "relaxed_in": "r²SCAN+rVV10", "before_relaxation": {"source": "a measured one from the Crystallography Open Database", "space_group": "P-1", "cell": {"a": 6.787, "b": 7.088, "c": 9.562, "alpha": 107.6, "beta": 101.85, "gamma": 97.47}, "sites": [["C", "2i", 0.0274, 0.1546, 0.2236], ["C", "2i", 0.0335, 0.7163, 0.3773], ["C", "2i", 0.0791, 0.7785, 0.5343], ["C", "2i", 0.0805, 0.2251, 0.395], ["C", "2i", 0.28, 0.2902, 0.4865], ["C", "2i", 0.3071, 0.038, 0.1228], ["C", "2i", 0.3113, 0.35, 0.6436], ["C", "2i", 0.4511, 0.0713, 0.0296], ["H", "2i", 0.0374, 0.991, 0.8157], ["H", "2i", 0.0764, 0.7725, 0.8116], ["H", "2i", 0.1441, 0.7196, 0.3307], ["H", "2i", 0.217, 0.4448, 0.9308], ["H", "2i", 0.218, 0.8231, 0.5932], ["H", "2i", 0.2301, 0.2953, 0.1385], ["H", "2i", 0.2594, 0.6058, 0.0609], ["H", "2i", 0.3936, 0.2941, 0.4428], ["H", "2i", 0.4487, 0.3944, 0.7054], ["H", "2i", 0.4731, 0.1966, 0.0122], ["O", "2i", 0.2551, 0.4785, 0.0315], ["O", "2i", 0.287, 0.8878, 0.1624], ["N", "2i", 0.1586, 0.3482, 0.7121], ["N", "2i", 0.1979, 0.1824, 0.1569]]}}, "values": {"formation_energy_eV_per_atom": -0.258, "energy_above_hull_meV_per_atom": 172, "cohesive_energy_eV_per_atom": 4.82, "band_gap_eV": 3.33, "gap_is_direct": false, "least_direct_gap_eV": 3.36, "density_g_per_cm3": 1.39, "volume_Å3_per_atom": 9.02, "magnetic_order": "none", "covalent_groups_of_non_metals_per_formula_unit": {"C16H16N4O2": 1, "H2O": 2}, "dimensions_of_bonding": 0, "is_polar": false, "nearest_neighbours_Å": {"H–O": 0.98, "H–N": 1.04, "C–H": 1.08, "C–O": 1.24, "C–C": 1.34, "C–N": 1.34}, "neighbours": {"C1": "2 H at 1.09 and 1.10 Å (108° apart), 1 N at 1.44 Å and 1 C at 1.50 Å (N–C–C 117°)", "C2 and C7": "1 H at 1.09 Å, 1 N at 1.34 Å and 1 C at 1.38 to 1.39 Å (N–C–C 123°)", "C3, C5 and C8": "1 H at 1.08 to 1.09 Å and 2 C at 1.34 to 1.48 Å (C–C–C 119 to 121°)", "C4": "3 C (2 at 1.39 and 1 at 1.50 Å)", "C6": "1 O at 1.24 Å, 1 N at 1.34 Å and 1 C at 1.48 Å", "H1, H2, H3, H5, H8, H9 and H10": "1 C at 1.08 to 1.10 Å", "H4": "1 O at 0.99 Å, facing 1 N at 1.77 Å (O–H···N 174°)", "H6": "1 N at 1.04 Å, facing 1 O at 1.66 Å (N–H···O 173°)", "H7": "1 O at 0.98 Å, facing 1 O at 1.73 Å (O–H···O 173°)", "O1": "2 H at 0.98 and 0.99 Å (107° apart)", "O2": "1 C at 1.24 Å", "N1": "2 C at 1.34 Å (118° apart)", "N2": "1 H at 1.04 Å and 2 C at 1.34 and 1.44 Å (C–N–C 121°)"}, "lowest_mixture_of_other_formulas": [{"formula": "NH3·H2O", "space_group": "Pbca", "share_of_atoms": 0.636, "formation_energy_eV_per_atom": -0.675}, {"formula": "C", "share_of_atoms": 0.364}], "energy_above_that_mixture_meV_per_atom": 172}, "measured": ["Measured at 100 K: a = 6.787 Å, b = 7.088 Å, c = 9.562 Å, α = 107.60°, β = 101.85° and γ = 97.47° (Acta Crystallographica E, 2005; COD 2205752). The relaxed volume is 5.5% smaller. In the measured cell, the relaxed fractional coordinates put every atom but H within 0.14 Å of its measured place, and every H within 0.29 Å. A measured place of H is often rough, above all where it was found with X-rays, which hardly see H and put it too near the atom that it is bonded to.", "Measured: volume 9.54 Å³/atom (100 K, diffraction)."], "notes_on_the_results": {"notes": ["DFT reaches this structure both by itself and after a learned potential has taken the relaxation's first steps. No distortion of lower symmetry was looked for, except any that an order of spins or orbitals brings, so the crystal may be unstable against one.", "Its volume ends 6% smaller than in the measured structure from which it began. The calculation leaves out thermal and zero-point expansion.", "The strongest bonds, judged by their lengths, form separate C₁₆H₁₆O₂N₄ and H₂O groups, and the shortest contact between those is H–O at 1.66 Å. Between atoms other than H it is O–N at 2.70 Å.", "No moments survive from a start with parallel spins.", "The band gap is indirect, from a point near k = (0.01, 0.05, −0.31) to a point near k = (0, 0.33, −0.25). At their nearest, the two edges' k-points lie 0.29 Å⁻¹ apart. The least direct gap lies at a point near k = (0.01, 0.07, −0.23). Here k is in the reciprocal axes of the conventional cell."]}, "run_times": {"relaxation_and_ground_state": ["The learned potential PET-MAD, first guess at the structure, which DFT may not use (44 atoms): 29 s on 4 vCPUs (AMD EPYC).", "r²SCAN+rVV10 single point, 2 runs (44 atoms, 30 k-points, spin-polarised): 10 to 25 s each on 16 vCPUs (Intel Xeon).", "r²SCAN+rVV10 relaxation, 5 runs (44 atoms): from 14 s (36 k-points, 2 steps) to 51 s (30 k-points, 16 steps) on 16 vCPUs (Intel Xeon), summing to 2.3 min.", "r²SCAN+rVV10 single point with band energies, 3 runs (44 atoms, 36 k-points): from 12 s (bands at 15 k-points) to 30 s (bands at 46 k-points) on 16 vCPUs, summing to 61 s.", "Together these used 65 vCPU-minutes."]}}